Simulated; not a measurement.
{"formula": "NaVH3BP2O10", "space_group": "C2/c", "property": "band gap", "method": {"name": "HSE06, without phonons or spin–orbit coupling", "program": "dft", "known_error": "In our tests on seven magnetic oxides of Ti or V, HSE06's gap was 0.9 to 2.2 eV wider than the measured one."}, "notes": ["Excitations within a partly filled d shell can absorb light far below this gap.", "Coordinates of k are in the reciprocal axes of the conventional cell.", "The remaining notes are on the crystal's structure and ground state.", "r²SCAN+U can choose the wrong magnetic order, or give one to a crystal that really has none."], "structure": {"cell": {"a": 10.396, "b": 8.25, "c": 9.13, "beta": 116.09}, "sites": [["Na", "4e", 0, 0.1338, 0.25], ["V", "4c", 0.25, 0.25, 0], ["H", "4d", 0.25, 0.25, 0.5], ["H", "8f", -0.0146, 0.3251, 0.9233], ["B", "4e", 0, 0.5263, 0.25], ["P", "8f", 0.2217, 0.0687, 0.6758], ["O", "8f", 0.0588, 0.3759, 0.8998], ["O", "8f", 0.1122, 0.4182, 0.2511], ["O", "8f", 0.1613, 0.197, 0.5386], ["O", "8f", 0.171, 0.102, 0.1115], ["O", "8f", 0.1721, 0.1047, 0.8063]], "relaxed_in": "r²SCAN+U (U = 1 eV on V)", "starting_structure": "a measured one from the Crystallography Open Database"}, "values": {"band_gap_eV": 3.48, "gap_type": "indirect", "valence_top_at": "zone-boundary point k = (1, 0, −0.5)", "conduction_bottom_at": "Γ", "least_direct_gap_eV": 3.51, "least_direct_gap_at": "zone-boundary point k = (1, 0, 0)", "sizes_of_the_largest_moments_within_atomic_spheres_μB": {"V": 1.56}}, "ground_state": {"method": "r²SCAN+U", "program": "dft", "energy_above_hull_meV_per_atom": 0, "band_gap_eV": 1.75, "magnetic_order": "antiferromagnetic"}, "run_times": {"this_property": ["HSE06 single point with band energies (36 atoms, 30 k-points, bands at 4 k-points, spin-polarised): 85 s on 16 vCPUs (AMD EPYC)."]}}